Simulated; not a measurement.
{"formula": "Rb7N12Cl", "space_group": "R-3", "property": "band gap", "method": {"name": "HSE06, without phonons or spin–orbit coupling", "program": "dft", "known_error": "We have no test on such magnets, and in our tests on 44 magnetic insulators of 3d metals HSE06 missed the measured gap by 0.7 eV on average."}, "notes": ["Whether the gap is direct is left open, since the calculated cell is nearly 7 copies of a smaller one, whose bands it folds together.", "The remaining notes are on the crystal's structure and ground state.", "r²SCAN can give a metal moments that are too large, or that the real one lacks, and can choose the wrong order."], "values": {"band_gap_eV": 1.15, "gap_type": null, "least_direct_gap_eV": null, "sizes_of_the_largest_moments_within_atomic_spheres_μB": {"N": 0.16}}, "structure": {"cell": {"a": 14.177, "c": 7.1}, "sites": [["Rb", "3a", 0, 0, 0], ["Rb", "18f", 0.0494, 0.2408, 0.6664], ["N", "18f", 0.0451, 0.244, 0.246], ["N", "18f", 0.0477, 0.2374, 0.0814], ["Cl", "3b", 0, 0, 0.5]], "relaxed_in": "r²SCAN", "starting_structure": "a calculated one from the Alexandria database"}, "ground_state": {"method": "r²SCAN", "program": "dft", "energy_above_hull_meV_per_atom": 46, "band_gap_eV": 0.0, "magnetic_order": "ferromagnetic"}, "notes_on_the_results": {"notes": ["The structure was relaxed as a metal's, since r²SCAN leaves it no gap."]}, "run_times": {"this_property": ["HSE06 single point with band energies, 4 runs (20 atoms, 54 k-points, spin-polarised): from 1.9 min (bands at 7 k-points) to 4.5 min (bands at 18 k-points) on 16 vCPUs (Intel Xeon), summing to 14 min."]}}